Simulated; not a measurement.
{"material": "amorphous SiO₂/largely crystalline HfO₂ with an oxide layer of 50% Po and 50% Y, at 3.6×10¹⁴ cations/cm²", "family": "thinner and thicker dipole layers between amorphous silica and largely crystalline hafnia", "design": {"dopant": "Y", "codopant": "Po", "share": 50, "cations": 4}, "added_cations_1e14_per_cm2": {"Po": 1.81, "Y": 1.81}, "method": "Learned potentials made this structure. NEP89 quenched the two films, and PET-MAD relaxed them, and then, with every mass set to 25 u, melted the middle of the stack at 5000 K, held it at 3200 K for 4.5 ps, cooled it to 1400 K in 9 ps and then to 100 K, and relaxed it. r²SCAN at 500 eV (PAW, Γ point, dipole correction) then relaxed it for up to 12 steps, towards 0.12 eV/Å. Atoms tagged 0 stayed where the potentials put them, and those tagged 2 moved as one body. The undoped stacks' and crystalline oxides' values were calculated beforehand in the DFT code, with the same PAW files. A threshold shift is the vacuum step of a blank, which is the same stack with a layer of HfO₂, less this stack's. The blank's layer has as many cations as this one. What HSE06 adds to the blank is taken from a blank with eight. No cell was tested for whether bonds still join the silica to the hafnia.", "check_against_measurements": "At this dose the method failed its check. With La, Al and Y, mean shifts from the blank were 0.165 V off, where predicting no shift gives 0.166, though the three came out in the measured order. From the stack with no layer, which wasn't the check's zero, they were 0.05 V off. The measured values were interpolated or scaled from other doses, and the other elements and quantities are unchecked at this one. No measured shift was compared for Po. Measured with Y alone, in other stacks: −0.14 V for 0.1 nm of its oxide, and −0.22 V for 0.7 nm (Zheng et al., IEEE Transactions on Electron Devices, 2022).", "limits": "There is no silicon channel, gate metal or fixed charge, and the layer was put at the interface by hand. The potentials have no explicit long-range electrostatics. PET-MAD's energies favour large dipoles more than r²SCAN's do, so it probably exaggerates differences between layers. The slab's free faces can set its gap. The melt's height is fixed by an assumed volume for each oxide, which the added thickness mostly repeats.", "note": "This is one small glass. Its step scatters from glass to glass by 0.6 to 1.2 V, depending on the layer, so only the mean of many is a prediction. A state's shares are as the DFT code divides it among the atoms, and another division would give other shares.", "zero_of_the_shifts": "The blank only adds HfO₂ to HfO₂, which should shift nothing, yet its vacuum step lies 0.21 ± 0.05 V from that of the stack with no layer, for an unknown cause. So the zero of these shifts is unsure by about that much, and those from the blank were mostly more negative than the measured ones.", "threshold_shift_of_all_cells_V": {"mean": -0.517, "standard_error": 0.073, "cells": 127, "mean_from_the_stack_with_no_layer": -0.297}, "r2SCAN": {"vacuum_step_hafnia_less_silica_eV": -1.201, "slab_gap_eV": 2.858, "highest_filled_state_shares": {"O": 0.94, "Si": 0.02, "Hf": 0.03, "Y": 0.0, "Po": 0.0}, "lowest_empty_state_shares": {"O": 0.46, "Si": 0.02, "Hf": 0.03, "Y": 0.0, "Po": 0.5}, "threshold_shift_V": 0.508, "largest_force_left_eV_per_angstrom": 0.079, "dopants": {"Po": {"effective_coordination_number": 3.7, "oxygen_bond_angstrom": 2.065, "share_of_its_oxygens_on_Si": 0.88, "share_of_its_oxygens_on_Hf": 0.38}, "Y": {"effective_coordination_number": 5.87, "oxygen_bond_angstrom": 2.273, "share_of_its_oxygens_on_Si": 0.09, "share_of_its_oxygens_on_Hf": 1.0}}, "Si_O_Si_bridges": 41, "oxygens_on_one_Si": 15, "O_O_bonds": 0}, "structure_from_the_learned_potentials": {"cell_angstrom": [10.5, 10.5, 28.0], "elements": "O Si O O Si O O O O O O O Si Si O O Si Si O O Si O O O O O O Si Si O Si Si O Si Si Si O Si O O O Si Si O O O O O Si Si O O Si Si O O O O O O Si O O O O Si O O O O Si O O O O Hf O O Hf O O O O O O O Hf O O O O O O Hf O O O O Hf O O O Hf Hf O O Hf Hf O O O O O O O O Hf O Hf O Hf Hf O Hf O Hf O Hf O Hf Hf O Hf O O Hf O Hf Hf O O Hf O Hf O Y Y O Po O O Po O O O", "tags": "11101010001001110000010010011111101100010101111100010010000101001011001012222211221111222121212211221211112221111112122212222121211121212221121111111111111", "positions_angstrom": [[2.098, 4.087, 10.291], [3.614, 9.471, 12.244], [10.315, 2.073, 10.995], [10.174, 3.996, 5.349], [6.827, 3.294, 12.469], [6.128, 1.006, 5.827], [5.544, 1.491, 10.231], [4.032, 7.667, 8.45], [0.287, 7.834, 7.665], [8.171, 8.088, 8.014], [9.45, 2.364, 17.017], [9.475, 1.37, 5.74], [5.433, 10.312, 6.721], [2.982, 5.17, 9.445], [9.59, 8.519, 10.027], [9.166, 10.344, 11.754], [9.619, 8.668, 8.415], [2.504, 10.096, 6.983], [2.319, 4.42, 5.727], [2.261, 8.677, 6.181], [0.765, 8.012, 6.12], [6.758, 6.749, 10.044], [1.303, 0.606, 6.61], [10.314, 9.224, 5.51], [7.622, 8.288, 12.195], [5.412, 8.695, 6.404], [7.575, 3.194, 5.651], [2.286, 6.066, 15.126], [2.48, 9.686, 15.126], [4.42, 5.326, 10.264], [6.196, 7.957, 12.927], [8.89, 1.311, 11.094], [10.19, 4.279, 9.974], [4.936, 7.294, 7.146], [5.843, 5.755, 10.947], [0.689, 3.51, 11.104], [6.409, 2.52, 7.953], [6.594, 1.3, 9.014], [6.242, 6.45, 7.593], [2.202, 6.66, 9.49], [8.523, 5.543, 8.573], [9.093, 8.73, 11.596], [10.264, 0.127, 6.394], [8.075, 1.16, 9.67], [2.468, 4.529, 14.661], [1.025, 6.693, 14.228], [5.618, 6.547, 12.332], [6.221, 7.819, 14.545], [9.132, 2.937, 6.057], [0.816, 5.0, 5.981], [6.099, 10.469, 8.204], [3.073, 8.682, 10.909], [6.217, 2.586, 6.328], [9.75, 4.507, 8.447], [2.79, 9.186, 13.615], [9.269, 3.171, 7.662], [0.504, 5.069, 7.579], [4.152, 6.164, 6.27], [0.719, 6.55, 5.417], [5.162, 9.123, 12.48], [3.755, 4.588, 6.5], [4.489, 2.632, 16.969], [2.544, 9.824, 8.575], [3.454, 4.271, 8.064], [10.108, 7.759, 12.399], [7.463, 6.754, 8.586], [6.684, 4.395, 11.269], [0.258, 4.382, 12.527], [3.888, 0.28, 6.58], [4.923, 3.544, 6.002], [2.852, 8.249, 9.365], [9.679, 10.195, 7.857], [1.84, 2.7, 12.308], [2.799, 2.533, 20.631], [0.073, 2.525, 20.826], [4.203, 7.774, 21.121], [2.831, 0.776, 22.582], [8.083, 0.777, 22.582], [1.216, 2.983, 14.268], [3.716, 9.516, 16.294], [0.067, 6.021, 20.83], [8.077, 4.276, 22.597], [4.173, 5.858, 17.047], [7.033, 1.086, 15.198], [1.521, 0.449, 17.996], [9.474, 6.106, 17.01], [9.45, 4.272, 21.121], [2.827, 4.273, 22.592], [0.392, 0.77, 22.641], [2.042, 0.769, 15.072], [2.791, 6.019, 20.634], [8.943, 7.81, 18.86], [8.04, 6.019, 20.636], [8.024, 5.906, 18.492], [8.05, 2.535, 20.636], [0.074, 9.52, 20.822], [9.441, 9.652, 17.009], [3.507, 7.1, 15.077], [1.541, 2.524, 22.214], [8.08, 7.772, 22.587], [1.132, 9.089, 15.87], [5.639, 7.779, 22.651], [5.446, 4.325, 17.483], [0.328, 0.77, 16.384], [4.03, 4.348, 19.025], [7.202, 3.405, 16.721], [4.203, 4.276, 21.121], [6.792, 2.527, 22.218], [5.32, 9.524, 20.829], [9.162, 0.805, 19.082], [6.803, 0.954, 18.272], [9.314, 4.285, 18.865], [6.339, 9.046, 17.28], [6.765, 4.275, 19.002], [6.59, 6.232, 17.143], [0.389, 7.773, 22.646], [5.239, 7.565, 16.261], [5.643, 0.776, 22.644], [9.455, 7.77, 21.118], [5.636, 4.276, 22.65], [7.965, 9.744, 18.442], [4.209, 0.778, 21.117], [2.828, 7.772, 22.588], [6.787, 6.025, 22.221], [5.324, 2.528, 20.828], [8.008, 2.541, 18.518], [5.316, 6.027, 20.835], [2.871, 9.518, 18.533], [2.798, 9.523, 20.633], [2.758, 6.03, 18.481], [0.012, 7.865, 17.195], [1.522, 6.104, 16.64], [1.54, 9.52, 22.213], [3.959, 7.786, 18.924], [8.05, 9.523, 20.634], [0.1, 4.281, 17.142], [0.386, 4.271, 22.647], [9.46, 0.772, 21.116], [6.79, 9.524, 22.215], [4.015, 0.594, 18.938], [7.872, 2.116, 12.074], [1.536, 6.02, 22.218], [1.402, 7.885, 18.552], [8.237, 2.559, 15.152], [10.076, 1.66, 14.624], [2.742, 2.467, 18.31], [5.482, 0.666, 16.596], [7.473, 3.899, 13.817], [3.951, 2.331, 11.291], [10.189, 4.268, 15.04], [3.441, 0.555, 12.016], [9.816, 5.941, 13.513], [1.494, 4.399, 18.555], [1.346, 2.738, 16.455], [5.296, 2.735, 12.785]]}, "structure_after_r2SCAN": {"cell_angstrom": [10.5, 10.5, 28.0], "elements": "O Si O O Si O O O O O O O Si Si O O Si Si O O Si O O O O O O Si Si O Si Si O Si Si Si O Si O O O Si Si O O O O O Si Si O O Si Si O O O O O O Si O O O O Si O O O O Si O O O O Hf O O Hf O O O O O O O Hf O O O O O O Hf O O O O Hf O O O Hf Hf O O Hf Hf O O O O O O O O Hf O Hf O Hf Hf O Hf O Hf O Hf O Hf Hf O Hf O O Hf O Hf Hf O O Hf O Hf O Y Y O Po O O Po O O O", "tags": "11101010001001110000010010011111101100010101111100010010000101001011001012222211221111222121212211221211112221111112122212222121211121212221121111111111111", "positions_angstrom": [[2.099, 4.091, 10.17], [3.654, 9.606, 11.991], [10.394, 2.102, 10.915], [10.174, 3.996, 5.349], [6.824, 3.392, 12.376], [6.128, 1.006, 5.827], [5.614, 1.54, 10.248], [4.032, 7.667, 8.45], [0.287, 7.834, 7.665], [8.171, 8.088, 8.014], [9.641, 2.631, 16.732], [9.475, 1.37, 5.74], [5.433, 10.312, 6.721], [2.946, 5.226, 9.382], [9.632, 8.571, 10.015], [9.164, 10.464, 11.719], [9.619, 8.668, 8.415], [2.504, 10.096, 6.983], [2.319, 4.42, 5.727], [2.261, 8.677, 6.181], [0.765, 8.012, 6.12], [6.737, 6.799, 10.021], [1.303, 0.606, 6.61], [10.314, 9.224, 5.51], [7.629, 8.371, 12.025], [5.412, 8.695, 6.404], [7.575, 3.194, 5.651], [2.471, 6.313, 14.861], [2.638, 9.976, 14.894], [4.337, 5.448, 10.25], [6.204, 8.122, 12.763], [8.932, 1.408, 11.022], [10.182, 4.32, 9.968], [4.936, 7.294, 7.146], [5.774, 5.849, 10.908], [0.741, 3.544, 11.025], [6.409, 2.52, 7.953], [6.594, 1.3, 9.014], [6.242, 6.45, 7.593], [2.132, 6.682, 9.378], [8.523, 5.543, 8.573], [9.11, 8.863, 11.548], [10.264, 0.127, 6.394], [8.103, 1.204, 9.62], [2.661, 4.77, 14.41], [1.194, 6.866, 13.95], [5.599, 6.673, 12.282], [6.291, 8.116, 14.373], [9.132, 2.937, 6.057], [0.816, 5.0, 5.981], [6.099, 10.469, 8.204], [3.048, 8.611, 10.855], [6.217, 2.586, 6.328], [9.75, 4.507, 8.447], [2.882, 9.479, 13.396], [9.269, 3.171, 7.662], [0.504, 5.069, 7.579], [4.152, 6.164, 6.27], [0.719, 6.55, 5.417], [5.212, 9.289, 12.224], [3.755, 4.588, 6.5], [4.707, 2.914, 16.629], [2.544, 9.824, 8.575], [3.454, 4.271, 8.064], [10.124, 7.978, 12.419], [7.463, 6.754, 8.586], [6.533, 4.432, 11.154], [0.395, 4.477, 12.4], [3.888, 0.28, 6.58], [4.923, 3.544, 6.002], [2.815, 8.251, 9.307], [9.679, 10.195, 7.857], [1.977, 2.753, 12.176], [3.048, 2.826, 20.28], [0.322, 2.817, 20.474], [4.452, 8.067, 20.77], [3.08, 1.068, 22.231], [8.332, 1.069, 22.231], [1.425, 3.177, 14.093], [3.889, 9.804, 16.036], [0.316, 6.314, 20.479], [8.326, 4.568, 22.246], [4.315, 6.062, 16.674], [7.276, 1.348, 14.979], [1.718, 0.733, 17.734], [9.64, 6.38, 16.669], [9.699, 4.564, 20.77], [3.076, 4.566, 22.24], [0.642, 1.062, 22.29], [2.236, 1.064, 14.859], [3.04, 6.311, 20.283], [9.172, 8.088, 18.531], [8.29, 6.312, 20.284], [8.208, 6.184, 18.161], [8.299, 2.828, 20.284], [0.323, 9.812, 20.471], [9.607, 9.913, 16.69], [3.622, 7.426, 14.83], [1.79, 2.816, 21.862], [8.329, 8.065, 22.235], [1.31, 9.369, 15.634], [5.888, 8.072, 22.3], [5.655, 4.604, 17.148], [0.468, 1.018, 16.168], [4.256, 4.633, 18.684], [7.451, 3.748, 16.423], [4.452, 4.568, 20.77], [7.041, 2.82, 21.867], [5.569, 9.816, 20.478], [9.392, 1.088, 18.727], [6.999, 1.249, 17.985], [9.52, 4.576, 18.553], [6.516, 9.348, 17.032], [6.964, 4.557, 18.691], [6.73, 6.543, 16.892], [0.638, 8.065, 22.295], [5.33, 7.86, 16.093], [5.892, 1.068, 22.292], [9.704, 8.063, 20.767], [5.885, 4.568, 22.299], [8.151, 10.033, 18.128], [4.458, 1.07, 20.766], [3.077, 8.065, 22.237], [7.036, 6.317, 21.87], [5.573, 2.821, 20.477], [8.198, 2.823, 18.203], [5.566, 6.32, 20.484], [3.065, 9.806, 18.199], [3.047, 9.815, 20.282], [2.955, 6.295, 18.15], [0.188, 8.129, 16.914], [1.68, 6.356, 16.362], [1.789, 9.812, 21.862], [4.211, 8.063, 18.483], [8.299, 9.815, 20.283], [0.297, 4.556, 16.892], [0.635, 4.564, 22.296], [9.709, 1.064, 20.765], [7.039, 9.817, 21.864], [4.244, 0.872, 18.577], [7.957, 2.289, 11.988], [1.785, 6.312, 21.866], [1.614, 8.154, 18.244], [8.457, 2.824, 14.881], [10.277, 1.882, 14.384], [2.974, 2.744, 17.989], [5.669, 0.939, 16.322], [7.52, 4.138, 13.622], [4.031, 2.46, 11.177], [10.323, 4.473, 14.834], [3.415, 0.61, 11.478], [9.979, 6.091, 13.356], [1.705, 4.681, 18.287], [1.531, 3.005, 16.235], [5.339, 2.739, 12.74]]}, "run_times": ["melt and quench of 2 cells with the learned potential PET-MAD, 64 runs (155 atoms): 2,011 to 4,575 s each on 4 vCPUs (AMD EPYC, Intel Xeon).", "r²SCAN relaxation, 128 runs (155 atoms): 317 to 1,698 s each on 16 vCPUs (AMD EPYC, Intel Xeon).", "HSE06 single point, 4 runs (155 atoms): 602 to 861 s each on 16 vCPUs (AMD EPYC)."]}